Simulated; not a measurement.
{"step": "Al(C2H5)F2* → Al(C2H5)F* + F*", "face": "RuAl(100)", "about": "Part of a network of reactions for the thermal atomic layer deposition of RuAl on itself. The slab was cut from the crystal at rev-vdW-DF2's lattice (a = 2.993 Å), and is 8.8 Å thick, with its lowest 57% of atoms held and Al outermost. In rev-vdW-DF2 it had the lowest surface energy of 8 endings of 5 low-index faces that aren't polar, each in its smallest cell, at chemical potentials midway between those of the film's equilibria with its two neighbouring solids. In rev-vdW-DF2's tests of this slab with Cl, CO and an adatom, a finer k-mesh than the energies' moved an energy of adsorption by up to 0.02 eV (0.9%), a wider cell (where the site was the same) by 0.02 eV (0.9%), and more held layers by 0.02 eV (1.2%), where the percentages are of those energies' mean size.", "method": "Plane-wave PAW DFT in our DFT code. rev-vdW-DF2 made the structures and vibrations, from starts that learned potentials proposed, and r²SCAN+rVV10, optB88-vdW and RPBE are single points on those structures. optB88-vdW is close kin to rev-vdW-DF2, so their agreement shows little, and RPBE has no dispersion, so it binds large fragments too weakly. A star marks what is adsorbed. Each fragment is alone in its cell on a clean face, where a film that grows is crowded and rough. Energies are electronic, with no zero-point energy unless they say so. The slab is Al48Ru36, with its lowest 48 atoms held, in a cell of 1.07 nm² by 27.5 Å, with a dipole correction. Its k-mesh is 2×2 shifted for structures and 3×3 for energies, which are extrapolated from a Gaussian smearing of 0.2 eV. Each energy had a search for lower electronic states. rev-vdW-DF2's also tested for a magnet, and the other methods have spin only where it found one. Wavenumbers are with the slab held still, so by the reduced mass the stretch of a bond to one of its atoms is too low, by up to about half where that atom is much the lighter. Reactants and products are each at their lowest found, and apart, from runs that aren't among those timed here. Free molecules and solids were relaxed in rev-vdW-DF2 too, in cells and meshes of their own, and each method has one cutoff for them and the slab. Atoms count as bonded within 1.22 times the sum of their covalent radii plus 0.1 Å, and hollows of different stacking aren't told apart.", "search": "The learned potential PET-MAD began 18 scans and 40 guesses with the bonds half made, and refined the lowest, which it also tried at 24 other places. Another learned potential climbed from 32 copies of the lowest tops. DFT tried 1 of the lowest paths, and a lower one may exist. Moves between sites and conformers are taken to be faster than the step. One calculator jumped between all these structures, which is the likely cause of any warning on its trajectory's energy.", "known_errors": ["Against 15 barriers of small molecules on Ru, Rh, Ir and NiAl, derived from measurements (three are those of functionals that match molecular beams, one of them RPBE), the mean absolute error was 0.41 eV (46% of the mean size) in rev-vdW-DF2, 0.50 (55%) in r²SCAN+rVV10, 0.35 (39%) in optB88-vdW and 0.16 (18%) in RPBE. On average rev-vdW-DF2 put the 7 from the gas 0.56 eV (77%) too low, the 5 splittings on the surface 0.29 eV (31%) too low and the 3 recombinations 0.28 eV (22%) too high. In rev-vdW-DF2, 29 differences between them of over 0.2 eV (0.87 on average) were 58% off, and 86% had the right sign. So rev-vdW-DF2 missed our pass mark (0.2 eV and 25%, with differences under 50% off and 85% right in sign). RPBE met it. Trends between faces are barely tested. No measured case had a halogen, a precursor or a large ligand, or was on Mo or a silicide.", "In all 26 whole reactions that were checked against tabulated enthalpies (of metal halides, carbonyls and RuO₄), all four methods put the way from the gaseous precursor to the film too far uphill, by a mean 1.6 to 1.9 eV a molecule (47% to 57% of the mean size). Their spread doesn't show this error, and how it's shared among the steps is unknown.", "A random 162 steps were searched again on PET-MAD alone, about three times as hard and from another seed. In rev-vdW-DF2 its top was over 0.1 eV lower (about 14% of a typical barrier) in 24, and that much higher in 11. Only 10 of the lower ones were converged saddles that lead to the products, and those were at most 0.5 eV lower.", "As a test of the program alone, VASP made r²SCAN+rVV10 single points on the same structures for 1099 steps of smaller fragments without spin. Its barriers differed from our DFT code's by a mean 0.004 eV (0.6% of their mean size), and by at most 0.03."], "outcome": "The top is a saddle that was converged on DFT's forces, with a negative curvature along its mode. DFT relaxations from its two sides gave the structures before and after it. Those could stop at 0.05 eV/Å, so either may be a shelf and no true minimum.", "top_above_the_reactants_eV": {"rev-vdW-DF2": 1.06, "r²SCAN+rVV10": 1.27, "optB88-vdW": 1.03, "RPBE": 0.93, "range": "0.34 eV, 32% of their mean size (0.24 eV without RPBE)"}, "top_above_the_free_molecule_eV": {"rev-vdW-DF2": -1.44, "r²SCAN+rVV10": -1.54, "optB88-vdW": -1.55, "RPBE": -0.77, "range": "0.78 eV, 59% of their mean size (0.11 eV without RPBE)", "signs": "agree"}, "reaction_energy_eV": {"rev-vdW-DF2": 0.82, "r²SCAN+rVV10": 1.03, "optB88-vdW": 0.79, "RPBE": 0.66, "range": "0.37 eV, 45% of their mean size (0.24 eV without RPBE)", "signs": "agree"}, "rates": {"about": "By transition-state theory, at kT/h over the highest in free energy of the top and the two sides, with no tunnelling, diffusion or count of equivalent paths. Where two fragments meet, a constant is per site, and is to be multiplied by both coverages. The adsorbate's atoms vibrate harmonically on a rigid slab, with imaginary modes and those under 50 cm⁻¹ raised to that, which understates the entropy of what is loosely bound.", "°C": [200, 300, 400], "forward": {"rev-vdW-DF2_zero_point_change_to_the_top_eV": -0.02, "rev-vdW-DF2_prefactor_over_the_top_at_300_°C_per_s": "1.2e+13", "log10_rate_constant_per_s": {"rev-vdW-DF2": [2.0, 3.9, 5.3], "r²SCAN+rVV10": [-0.3, 2.1, 3.8], "optB88-vdW": [2.2, 4.2, 5.5], "RPBE": [3.3, 5.1, 6.3], "range": [3.6, 3.0, 2.5], "range_without_RPBE": [2.5, 2.1, 1.7]}}, "backward": {"rev-vdW-DF2_zero_point_change_to_the_top_eV": 0.0, "rev-vdW-DF2_prefactor_over_the_top_at_300_°C_per_s": "2.4e+12", "log10_rate_constant_per_s": {"rev-vdW-DF2": [9.8, 10.3, 10.6], "r²SCAN+rVV10": [9.8, 10.3, 10.6], "optB88-vdW": [9.8, 10.3, 10.6], "RPBE": [9.5, 10.0, 10.4], "range": [0.3, 0.3, 0.2], "range_without_RPBE": [0.0, 0.0, 0.0]}}, "from_the_gas": {"about": "Of an ideal gas that is trapped at every collision, and then either leaves or takes this step, on 15 sites a nm².", "collisions_per_site_and_s_at_10_Pa": [8300.0, 7600.0, 7000.0], "log10_chance_per_collision": {"rev-vdW-DF2": [0.0, 0.0, 0.0], "r²SCAN+rVV10": [0.0, 0.0, 0.0], "optB88-vdW": [0.0, 0.0, 0.0], "RPBE": [0.0, 0.0, -0.2], "range": [0.0, 0.0, 0.2], "range_without_RPBE": [0.0, 0.0, 0.0]}}}, "in_rev-vdW-DF2": {"apart": {"Al(C2H5)F2*": "Al to 4 Al and 1 Ru; F to 1 Al (×2)", "Al(C2H5)F*": "Al to 4 Al and 1 Ru; F to 1 Al", "F*": "F to 1 Al"}, "along_the_path": {"before": {"eV_against_the_top_on_the_structures_mesh": -0.51, "parting_Al1–F9_Å": 1.83, "bonded": "Al to 4 Al and 1 Ru; F to 1 Al (×2)"}, "top": {"eV_against_the_top_on_the_structures_mesh": 0.0, "parting_Al1–F9_Å": 3.35, "bonded": "Al to 4 Al and 1 Ru; F to 2 Al; F to 1 Al"}, "after": {"eV_against_the_top_on_the_structures_mesh": -0.04, "parting_Al1–F9_Å": 3.63, "bonded": "Al to 4 Al and 1 Ru; F to 2 Al; F to 1 Al"}}, "at_the_top": {"bonds_to_the_slab_Å": {"Al1–Ru(s)": [2.44], "Al1–Al(s)": [2.68, 2.84, 2.88, 2.96], "F9–Al(s)": [1.8, 2.32], "F10–Al(s)": [1.88]}, "own_bonds_Å": {"Al1–C2": 1.97, "C2–C5": 1.54, "Al1–F10": 1.85}, "bader_charge_e": -0.64, "bader_charges_e": {"Al1": 1.96, "C2": -0.67, "C5": 0.03, "F9": -0.94, "F10": -0.96}, "work_function_eV": {"clean": 3.36, "with_it": 3.73}, "d_band_centre_of_the_bonded_atoms_when_clean_eV": -1.24, "largest_move_of_a_slab_atom_Å": 0.58, "wavenumbers_cm-1": "79i 41 58 86 116 144 148 174 209 236 284 350 422 469 612 616 902 934 969 1169 1209 1362 1397 1444 1455 2913 2922 2962 2976 2994", "structure_Å": "Al1 0.00 0.00 1.75; C2 -0.19 -0.79 3.54; H3 0.00 -1.88 3.48; H4 0.59 -0.39 4.21; C5 -1.59 -0.51 4.13; H6 -1.78 0.57 4.24; H7 -2.39 -0.92 3.50; H8 -1.71 -0.96 5.13; F9 1.48 -3.00 1.66; F10 -0.32 1.80 2.02; Ru(s) 0.06 -0.18 -0.68; Al(s) -0.40 2.12 0.16; Al(s) 2.31 0.27 0.05; Al(s) -2.20 -0.61 0.06; Al(s) 0.59 -2.45 0.19; Al(s) 2.90 -3.85 0.04"}}, "notes": ["No barrier was sought between the gas and its adsorbed state."], "run_times": ["a search for a fragment's poses with the learned potential PET-MAD (94 atoms): 529 s on 16 vCPUs (AMD EPYC).", "a search for a step's saddles with the learned potential PET-MAD (94 atoms): 1,489 s on 16 vCPUs (Intel Xeon).", "rev-vdW-DF2 search for a saddle and its ends in our DFT code, with the learned potential PET-MAD choosing the steps, 2 runs (94 atoms): 187 to 457 s each on 16 vCPUs (AMD EPYC, Intel Xeon).", "rev-vdW-DF2 relaxation of a slab in our DFT code (84 atoms): 28 s on 16 vCPUs (AMD EPYC).", "rev-vdW-DF2 single point on a slab in our DFT code, with a search for lower electronic states, 3 runs (84 to 94 atoms): 16 to 251 s each on 16 vCPUs (AMD EPYC).", "r²SCAN+rVV10 single point on a slab in our DFT code, with a search for lower electronic states, 2 runs (84 to 94 atoms): 105 to 362 s each on 16 vCPUs (AMD EPYC, Intel Xeon).", "optB88-vdW single point on a slab in our DFT code, with a search for lower electronic states, 2 runs (84 to 94 atoms): 30 to 71 s each on 16 vCPUs (AMD EPYC, Intel Xeon).", "RPBE single point on a slab in our DFT code, with a search for lower electronic states, 2 runs (84 to 94 atoms): 25 to 99 s each on 16 vCPUs (AMD EPYC, Intel Xeon).", "searches for saddles and their ends with a learned potential, and not DFT (94 atoms): 11 s on one shared H100.", "rev-vdW-DF2 force constants of an adsorbate by finite differences in our DFT code, 2 runs (94 atoms): 838 to 1,008 s each on 16 vCPUs (AMD EPYC, Intel Xeon)."]}